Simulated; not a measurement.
{"formula": "CaMnAl4", "space_group": "Pmma", "property": "electric field gradients and quadrupole couplings", "method": {"name": "r²SCAN", "program": "dft", "known_error": "In our tests on 74 crystals, none a known magnet or with a U, 83 quadrupole couplings lay typically 10% from the measured ones, but small ones can be far off, and in four salts with nearly degenerate d orbitals Fe's Mössbauer splittings were mostly 1.6 to 3 times too large."}, "notes": ["The gradients are for atoms at rest. Vzz is the tensor's principal value of largest size. A coupling is the size of eQVzz/h, for the isotope's tabulated quadrupole moment Q (Stone, IAEA, INDC(NDS)-0833, 2021). A site's number counts its element's sites in the structure's order.", "The gradients are those of the magnetic state, whose order, uneven filling of the orbitals or slight distortion can give a site a gradient or an asymmetry that the structure's symmetry forbids. Where it makes a site's atoms differ, the largest is given. An NQR line leaves out the hyperfine field of that order, which would split it.", "The remaining notes are on the crystal's structure and ground state.", "r²SCAN can give a metal moments that are too large, or that the real one lacks, and can choose the wrong order."], "caution": "Some of these results are doubtful; see the notes after them.", "structure": {"cell": {"a": 7.88, "b": 4.005, "c": 6.96}, "sites": [["Ca", "2e", 0.25, 0, 0.383], ["Mn", "2e", 0.25, 0, 0.8042], ["Al", "2a", 0, 0, 0], ["Al", "2f", 0.25, 0.5, 0.0432], ["Al", "4j", 0.0611, 0.5, 0.7007]], "relaxed_in": "r²SCAN", "starting_structure": "a calculated one from the Alexandria database"}, "values": {"sites": {"Ca": {"Vzz_1e21_V_per_m2": 1.24, "asymmetry": 0.28, "isotope": "43Ca", "quadrupole_coupling_size_MHz": 1.22, "highest_NQR_line_MHz": 0.26}, "Mn": {"Vzz_1e21_V_per_m2": 1.67, "asymmetry": 0.86, "isotope": "55Mn", "quadrupole_coupling_size_MHz": 13.3, "highest_NQR_line_MHz": 3.6}, "Al1": {"Vzz_1e21_V_per_m2": -4.69, "asymmetry": 0.14, "Vzz_axis": "towards a neighbouring Mn", "isotope": "27Al", "quadrupole_coupling_size_MHz": 16.6, "highest_NQR_line_MHz": 4.97}, "Al2": {"Vzz_1e21_V_per_m2": 1.87, "asymmetry": 0.48, "Vzz_axis": "along a", "isotope": "27Al", "quadrupole_coupling_size_MHz": 6.62, "highest_NQR_line_MHz": 1.91}, "Al3": {"Vzz_1e21_V_per_m2": 1.61, "asymmetry": 0.72, "Vzz_axis": "at 88° to its shortest bond (to Mn)", "isotope": "27Al", "quadrupole_coupling_size_MHz": 5.7, "highest_NQR_line_MHz": 1.58}}}, "ground_state": {"method": "r²SCAN", "program": "dft", "energy_above_hull_meV_per_atom": 71, "magnetic_order": "ferromagnetic"}, "notes_on_the_results": {"notes": ["By Löwdin's projections, Al1's p orbital along the axis of Vzz holds 0.87 electrons, and the two across it 0.67 each on average; Al2's p orbital along the axis of Vzz holds 0.67 electrons, and the two across it 0.80 each on average; Al3's p orbital along the axis of Vzz holds 0.71 electrons, and the two across it 0.80 each on average. These counts move charge from anions to cations, so they compare only between sites with like neighbours, and to about 0.03 electron. In our tests such counts followed large changes of a gradient, but not always those of about 10%.", "At Ca and Mn, a coarser mesh of k-points may change the gradient by up to a quarter, or by 0.04 × 10²¹ V/m² where it is small.", "Where the asymmetry is near 1, Vzz's sign and axis say little."]}, "run_times": {"this_property": ["r²SCAN single point with electric field gradients, 2 runs (12 atoms, spin-polarised): 16 s (400 k-points) and 30 s (840 k-points) on 16 vCPUs (AMD EPYC).", "r²SCAN single point (12 atoms, 400 k-points, spin-polarised): 23 s on 16 vCPUs (AMD EPYC).", "Together these used 18 vCPU-minutes."]}}